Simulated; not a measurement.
{"formula": "CuPtCrO6", "space_group": "P-31c", "property": "relaxed structure and formation energy", "method": {"name": "r²SCAN", "program": "our DFT code", "known_error": "On oxides and halides in our tests, it missed measured formation enthalpies by 0.07 eV per atom and volumes by 1% on average. Its competing phases and elements may have used any of our builds. Put on one zero, their energies agreed within 0.13 meV per atom in nine of ten, but about one magnetic run in fifty ended in another state."}, "notes": ["A learned potential took the relaxation's first steps, and DFT finished it. No distortion of lower symmetry was looked for, except any that an order of spins or orbitals brings, so the crystal may be unstable against one.", "The values with spin–orbit coupling rest on a further run, with no atom moved and the spins started along c. All the others leave it out. In our tests on six compounds, our DFT code and VASP differed by 0.01 eV per atom on average in the coupling's effect on the formation energy.", "The hull is built from a list of measured and predicted phases of these elements, in the same method. Most of those were relaxed by a learned potential and then loosely by DFT, which in a few left the potential's cell as it was.", "In our tests the cohesive energies of 22 transition metals missed by 0.4 eV per atom on average, and a compound carries its elements' errors in proportion.", "The states at the Fermi level are averaged over about 0.1 eV.", "Our list of phases has no other structure of this formula, so none was compared.", "r²SCAN binds monovalent Cu in oxides too weakly against divalent Cu and the metal, by about 0.1 eV for each Cu atom in our test against measurement. So it makes Cu₂O unstable against CuO and Cu, though the real one is stable.", "Without a U, r²SCAN can turn an insulating oxide or halide with moments into a metal.", "r²SCAN can give a metal moments that are too large, or that the real one lacks, and can choose the wrong order."], "values": {"formation_energy_eV_per_atom": -0.992, "energy_above_hull_meV_per_atom": 181, "cohesive_energy_eV_per_atom": 4.34, "band_gap_eV": 0.0, "states_at_fermi_level_per_eV_per_atom": 0.38, "unenhanced_sommerfeld_coefficient_mJ_per_K2_per_mol_of_atoms": 0.9, "density_g_per_cm3": 7.51, "volume_Å3_per_atom": 9.99, "magnetic_order": "ferrimagnetic", "kind_of_order_is_decided_in_this_method": true, "net_moment_μB_per_formula_unit": 1.0, "formation_energy_with_spin_orbit_eV_per_atom": -1.004, "band_gap_with_spin_orbit_eV": 0.0, "states_at_fermi_level_with_spin_orbit_per_eV_per_atom": 0.39, "dimensions_of_bonding": 3, "is_polar": false, "nearest_neighbours_Å": {"Cr–O": 1.88, "Pt–O": 1.97, "Cu–O": 2.04}, "neighbours": {"Cu": "6 O at 2.04 Å [CuO₆ octahedron, angles 85 to 95°]", "Pt": "6 O at 1.97 Å [PtO₆ octahedron, angles 82 to 94°]", "Cr": "6 O at 1.88 Å [CrO₆ octahedron]", "O": "1 Cr at 1.88 Å, 1 Pt at 1.97 Å and 1 Cu at 2.04 Å"}, "shortest_distances_of_other_pairs_Å": {"Pt–Cr": 2.85, "Cu–Pt": 3.56, "Cu–Cr": 3.56}, "lowest_mixture_of_other_formulas": [{"formula": "CuCrO4", "space_group": "C2/c", "share_of_atoms": 0.667, "formation_energy_eV_per_atom": -1.447, "structure_is_from": "our own calculations"}, {"formula": "PtO2", "space_group": "Pnnm", "share_of_atoms": 0.333, "formation_energy_eV_per_atom": -0.625, "structure_is_from": "the Materials Project"}], "energy_above_that_mixture_meV_per_atom": 181}, "structure": {"cell": {"a": 4.939, "c": 8.514}, "sites": [["Cu", "2b", 0, 0, 0], ["Pt", "2c", "1/3", "2/3", 0.25], ["Cr", "2d", "2/3", "1/3", 0.25], ["O", "12i", 0.0149, 0.3569, 0.6264]], "relaxed_in": "r²SCAN", "before_relaxation": {"source": "a calculated one from the Alexandria database", "space_group": "P-31c", "cell": {"a": 5.078, "c": 8.54}, "sites": [["Cu", "2b", 0, 0, 0], ["Pt", "2c", "1/3", "2/3", 0.25], ["Cr", "2d", "2/3", "1/3", 0.25], ["O", "12i", 0.0065, 0.3529, 0.6246]]}}, "notes_on_the_results": {"notes": ["Through its 6 O, Cu shares corners with 6 Pt and 6 Cr. Through its 6 O, Pt shares edges with 3 Cr, and corners with 6 Cu. Through its 6 O, Cr shares edges with 3 Pt, and corners with 6 Cu.", "The formation energy is relative to fcc Cu, fcc Pt, antiferromagnetic bcc Cr and O₂ molecules."]}, "run_times": {"relaxation_and_ground_state": ["The learned potential PET-OMat, first guess at the structure, which DFT may not use (18 atoms): 11 s on 4 vCPUs (Intel Xeon).", "Our DFT code, r²SCAN single point, 14 runs (18 atoms): from 6 s (196 k-points, light settings) to 24 s (196 k-points, spin-polarised, light settings) on 4 vCPUs, summing to 3.8 min.", "Our DFT code, r²SCAN single point, 24 runs (spin-polarised): from 5 s (18 atoms, 144 k-points, light settings) to 2.0 min (18 atoms, 196 k-points, light settings) on 16 vCPUs, summing to 10 min.", "Our DFT code, r²SCAN relaxation, 3 runs (18 atoms, 320 k-points, spin-polarised): from 24 s (7 steps) to 38 s (6 steps) on 16 vCPUs (Intel Xeon), summing to 89 s.", "Our DFT code, r²SCAN single point with band energies, 2 runs (18 atoms, 600 k-points, spin-polarised): 27 s (bands at 16 k-points) and 40 s (bands at 151 k-points) on 16 vCPUs (Intel Xeon).", "Our DFT code, r²SCAN single point with density of states (18 atoms, 144 k-points, 1,152-point k-mesh for the density of states, spin-polarised): 26 s on 16 vCPUs (Intel Xeon).", "Our DFT code, r²SCAN+SOC single point with density of states (18 atoms, 144 k-points, 1,152-point k-mesh for the density of states): 72 s on 16 vCPUs (Intel Xeon).", "Together these used 4.1 vCPU-hours."]}}